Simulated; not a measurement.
{"fragment": "Ti(CH3)Cp", "formula": "TiC6H8", "abbreviations": {"Cp": "cyclopentadienyl, C5H5"}, "face": "Ti₅Si₃(0001)", "about": "Part of a network of reactions for the thermal atomic layer deposition of Ti5Si3 on itself. The slab was cut from the crystal at rev-vdW-DF2's lattice (a = 7.444, c = 5.105 Å), and is 7.7 Å thick, with its lowest 53% of atoms held and Si and Ti outermost. In rev-vdW-DF2 it had the lowest surface energy of 13 endings of 3 low-index faces that aren't polar, each in its smallest cell, at chemical potentials midway between those of the film's equilibria with its two neighbouring solids. It's a magnet in rev-vdW-DF2, with up to 0.3 μB on an atom, and the learned potentials that proposed its structures take no spin. In rev-vdW-DF2's tests of this slab with Cl, CO and an adatom, a finer k-mesh than the energies' moved an energy of adsorption by up to 0.005 eV (0.2%), and more held layers by 0.08 eV (3.8%), where the percentages are of those energies' mean size. The moments lie in the slab's held underside, and the calculated crystal has none. They vary by a few μB a cell with the method and the k-mesh, at little cost in energy. r²SCAN+rVV10 would make the clean slab a stronger magnet, and 10 meV an atom lower than without spin, but that state isn't used.", "method": "Plane-wave PAW DFT. rev-vdW-DF2 made the structures and vibrations, from starts that learned potentials proposed, and r²SCAN+rVV10, optB88-vdW and RPBE are single points on those structures. optB88-vdW is close kin to rev-vdW-DF2, so their agreement shows little, and RPBE has no dispersion, so it binds large fragments too weakly. A star marks what is adsorbed. Each fragment is alone in its cell on a clean face, where a film that grows is crowded and rough. Energies are electronic, with no zero-point energy unless they say so. The slab is Ti54Si36, with its lowest 48 atoms held, in a cell of 1.44 nm² by 25 Å, with a dipole correction. Its k-mesh is 2×2 shifted for structures and 3×3 shifted for energies, which are extrapolated from a Gaussian smearing of 0.2 eV. Each energy had a search for lower electronic states. rev-vdW-DF2's also tested for a magnet, and the other methods have spin only where it found one. Free molecules and solids were relaxed in rev-vdW-DF2 too, in cells and meshes of their own, and each method has one cutoff for them and the slab. Atoms count as bonded within 1.22 times the sum of their covalent radii plus 0.1 Å, and hollows of different stacking aren't told apart. Wavenumbers are with the slab held still, so by the reduced mass the stretch of a bond to one of its atoms is too low, by up to about half where that atom is much the lighter.", "search": "The learned potential PET-MAD relaxed 112 starts, which were made by docking it at random sites. It then tried 96 changes to the lowest. Another learned potential relaxed 144 more starts. DFT relaxed 5 of the proposed structures.", "known_errors": ["Against 9 binding energies of H, O and small molecules on Ru, Rh and Ir, derived from measurements, the mean absolute error was 0.33 eV (29% of the mean size) in rev-vdW-DF2, 0.49 (43%) in r²SCAN+rVV10, 0.33 (29%) in optB88-vdW and 0.29 (25%) in RPBE. In rev-vdW-DF2, all of them were too strong. RPBE's error is mostly that of NH₃ and two alkanes, which it binds too weakly or not at all. In rev-vdW-DF2, 7 differences between them of over 0.2 eV (0.61 on average) were 25% off, and 100% had the right sign. So rev-vdW-DF2 missed our pass mark (0.2 eV and 25%, with differences under 50% off and 85% right in sign). Trends between faces are barely tested. No measured case had a halogen, a precursor or a large ligand, or was on Mo or a compound.", "In all 26 whole reactions that were checked against tabulated enthalpies (of metal halides, carbonyls and RuO₄), all four methods put the way from the gaseous precursor to the film too far uphill, by a mean 1.6 to 1.9 eV a molecule (47% to 57% of the mean size). Their spread doesn't show this error, and how it's shared among the steps is unknown.", "A random 75 early fragments were searched again, about three times as hard and from another seed. In rev-vdW-DF2 that found a state over 0.1 eV lower (3% of a mean formation energy) in 6 of them, by at most 0.8 eV. The larger ones among them had had about 50 to 65 starts on PET-MAD, where later ones have 112."], "first_starts_that_became_something_else_on_PET-MAD": {"Ti(Cp)* + CH3*": 3, "TiH(CH2)(Cp)*": 1, "TiH(cyclo[CCHCHCHCH])(CH3)*": 1, "Ti(cyclo[CCHCHCHCH])(CH3)* + H*": 1}, "formation_energy_eV": {"reaction": "Ti(solid) + 6 CH4(g) → Ti(CH3)(Cp)* + 8 H2(g)", "rev-vdW-DF2": 3.27, "r²SCAN+rVV10": 3.83, "optB88-vdW": 3.32, "RPBE": 5.57, "range": "2.30 eV, 58% of their mean size (0.56 eV without RPBE)", "signs": "agree"}, "in_rev-vdW-DF2": {"bonded": "Ti to 3 Si and 3 Ti; C to 1 Ti (×3); C to 3 Ti", "bonds_to_the_slab_Å": {"Ti1–Si(s)": [2.46, 2.76, 3.08], "Ti1–Ti(s)": [2.7, 2.89, 2.98], "C2–Ti(s)": [2.25], "C6–Ti(s)": [2.23], "C8–Ti(s)": [2.35, 2.43, 2.49], "C10–Ti(s)": [2.25]}, "own_bonds_Å": {"Ti1–C2": 2.32, "Ti1–C6": 2.46, "C6–C8": 1.54, "C8–C10": 1.5, "C10–C12": 1.4, "Ti1–C14": 2.24, "C6–C14": 1.47, "C12–C14": 1.42}, "bader_charge_e": -0.57, "bader_charges_e": {"Ti1": 1.26, "C2": -0.54, "C6": -0.37, "C8": -0.46, "C10": -0.25, "C12": -0.01, "C14": -0.25}, "work_function_eV": {"clean": 4.54, "with_it": 4.0}, "d_band_centre_of_the_bonded_atoms_when_clean_eV": 1.0, "moment_of_the_cell_μB": {"clean": 2.07, "with_it": 3.19}, "largest_move_of_a_slab_atom_Å": 0.34, "wavenumbers_cm-1": "111 127 147 180 194 231 247 255 263 294 315 334 382 495 531 543 548 593 639 722 766 798 858 883 904 985 1025 1039 1052 1089 1181 1207 1271 1325 1351 1370 1402 2593 2725 2872 2995 2997 3001 3016 3101", "poses_and_their_eV_above_it_on_the_structures_mesh": [["Ti to 3 Si and 3 Ti; C to 1 Ti (×3); C to 3 Ti", 0.0], ["Ti to 3 Si and 3 Ti; C to 1 Ti (×3); C to 3 Ti", 0.1], ["Ti to 3 Si and 3 Ti; C to 1 Ti (×2); H to 1 Ti (×2)", 0.17], ["Ti to 3 Si and 3 Ti; C to 1 Ti (×2); H to 1 Ti", 0.23], ["Ti to 1 Si and 3 Ti; C to 1 Ti (×3); C to 3 Ti; H to 1 Ti", 0.42]], "structure_Å": "Ti1 0.00 0.00 1.37; C2 -1.25 1.73 2.28; H3 -0.41 1.70 3.00; H4 -2.16 1.37 2.79; H5 -1.38 2.84 2.13; C6 -0.37 -2.34 2.02; H7 0.55 -2.88 2.30; C8 -1.55 -3.20 1.53; H9 -1.46 -4.28 1.85; C10 -2.73 -2.52 2.14; H11 -3.72 -2.99 2.23; C12 -2.32 -1.44 2.93; H13 -3.00 -0.80 3.49; C14 -0.90 -1.32 2.93; H15 -0.36 -0.92 3.80; Ti(s) 0.52 0.35 -1.26; Ti(s) -1.65 2.13 0.10; Ti(s) -0.15 -2.43 -0.19; Si(s) -1.73 -0.41 -0.33; Si(s) 0.84 2.63 -0.01; Si(s) 2.24 -1.04 0.13; Ti(s) -1.66 -5.04 -0.15; Ti(s) -3.24 -2.44 -0.05"}, "doubts": ["Some of these results are doubtful; see the notes after them."], "notes_on_the_results": {"doubts": ["It has no spin in r²SCAN+rVV10, which would make the slab a stronger magnet. Its energy includes rev-vdW-DF2's change with spin less the clean slab's, of -0.03 eV.", "It had the program's warning on its electronic state: unconfirmed state."]}, "run_times": ["a search for a fragment's poses with the learned potential PET-MAD (105 atoms): 1,428 s on 16 vCPUs (Intel Xeon).", "relaxations with a learned potential, and not DFT (105 atoms): 33 s on one shared H100.", "rev-vdW-DF2 relaxation of a slab, 6 runs (90 to 105 atoms): 360 to 1,189 s each on 16 vCPUs (AMD EPYC, Intel Xeon).", "rev-vdW-DF2 single point on a slab, with a search for lower electronic states, 4 runs (90 to 105 atoms): 38 to 9,352 s each on 16 vCPUs (AMD EPYC, Intel Xeon).", "r²SCAN+rVV10 single point on a slab, with a search for lower electronic states, 2 runs (90 to 105 atoms): 334 to 350 s each on 16 vCPUs (Intel Xeon).", "optB88-vdW single point on a slab, with a search for lower electronic states (90 atoms): 889 s on 16 vCPUs (AMD EPYC).", "RPBE single point on a slab, with a search for lower electronic states (90 atoms): 1,175 s on 16 vCPUs (AMD EPYC).", "rev-vdW-DF2 single point on a slab, with a search for lower electronic states (105 atoms): 858 s on 32 vCPUs (AMD EPYC).", "rev-vdW-DF2 force constants of an adsorbate by finite differences in the DFT code, 3 runs (105 atoms): 856 to 2,050 s each on 16 vCPUs (AMD EPYC, Intel Xeon).", "optB88-vdW single point on a slab, with a search for lower electronic states (105 atoms): 581 s on 32 vCPUs (AMD EPYC).", "RPBE single point on a slab, with a search for lower electronic states (105 atoms): 640 s on 32 vCPUs (AMD EPYC)."]}